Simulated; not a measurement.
{"formula": "Cu2MnSnTe2Se2", "space_group": "C2", "property": "lattice thermal conductivity", "of": {"temperature_K": 600}, "method": {"name": "the phonons' Boltzmann equation with three-phonon, four-phonon and isotope scattering but none by spins, and wave-like tunnelling between branches, on forces from r²SCAN+rVV10", "program": "The DFT code, phono3py 4.13 and FourPhonon 1.3, with our own scripts for the force constants", "known_error": "In our tests near 300 K, some in PBEsol, crystals that were too anharmonic for this method or had imaginary modes came out at 0.3 to 4 times the measured value."}, "notes": ["Te and Se are ordered here on sites with like surroundings, over which a real sample may mix them at random. The conductivity is the ordered model's. Scattering by disorder is left out, so the disordered alloy's may be several times lower, above all where it mixes unlike masses.", "The forces are those of the antiferromagnetic state that was calculated, at 0 K. Heat that the spins carry is left out, and so is their scattering of phonons. That scattering would lower the lattice's part, above all where the spins are disordered. In our test at 300 K, MnF₂, MnO and MnTe, and NiO and Fe₂O₃ with a U, came out at 0.7 to 1.4 times their measured conductivities, but Cr₂O₃ at 3.4 times.", "Wavevectors q are in the reciprocal axes of the conventional cell.", "The values leave out spin–orbit coupling.", "The remaining notes are on the crystal's structure and ground state.", "r²SCAN+rVV10 can choose the wrong magnetic order, or give one to a crystal that really has none."], "caution": "Some of these results are doubtful; see the notes after them.", "values": {"conductivity_W_per_m_K": null}, "structure": {"cell": {"a": 13.155, "b": 5.941, "c": 5.935, "beta": 116.25}, "sites": [["Cu", "4c", 0.2499, 0, 0.2749], ["Mn", "2a", 0, 0.4722, 0], ["Sn", "2b", 0, 0.0193, 0.5], ["Te", "4c", 0.1394, 0.7454, 0.8947], ["Se", "4c", 0.136, 0.2555, 0.3815]], "relaxed_in": "r²SCAN+rVV10", "starting_structure": "a calculated one from the Open Quantum Materials Database"}, "ground_state": {"method": "r²SCAN+rVV10", "program": "dft", "energy_above_hull_meV_per_atom": 54, "magnetic_order": "antiferromagnetic"}, "notes_on_the_results": {"notes": ["The conductivity isn't settled, since in displacements as large as thermal motion's at 600 K the cubic forces are 32.3% of the harmonic ones, and we trust force constants of the lattice at rest only up to 30%. Its phonons' widths are on average 5.9% of their frequencies. The fitted force constants give no imaginary phonon.", "The solution itself came to 2.07 W/(m K), as a mean over directions. That and the figures below may be far off, and count as no values. In our tests, crystals that were too anharmonic mostly came out at 0.4 to 0.9 times their measured conductivities, but CuI at 4 times. The force constants were fitted to the forces in 86 randomly displaced supercells, without the long-range forces of Born charges, for which the crystal's gap in r²SCAN+rVV10 is too narrow.", "By direction, the solution came to 2.01 W/(m K) along a, 2.06 along b and 2.16 along c.", "The heat capacity is 1.58 MJ/(m³ K). In displacements as large as classical thermal motion's, the cubic forces are 32% of the harmonic ones. The strongest bonds set that figure, which says little of a loosely held atom. Over all the modes, most of which carry little heat, the phonons' widths are on average 5.9% of their frequencies, and would be 3.1% without four-phonon scattering. Four-phonon collisions make 28% of the scattering of those that carry the heat.", "Half of the heat is carried by phonons below 29 cm⁻¹, and nine tenths below 71, in a spectrum that reaches 233. Half is carried by free paths of over 42 nm, in modes that hold 0.58% of the heat capacity. Half is carried by phonons that are faster than 1.9 km/s, and half by those that live longer than 21 ps. These medians follow whichever modes still carry the heat, so more scattering can raise them.", "By frequency, in steps of 10 cm⁻¹ from zero, the shares of the heat are 4, 25, 24, 18, 11, 4, 4, 2, 3 and 2%, with 3% above 100. By branch, counted from the lowest at each wavevector, the first 6 carry 29, 30, 22, 2, 2 and 3%, and the other 18 together 13%.", "These are the 8 modes with the largest shares of the heat on this mesh of 1,210 wavevectors, each with its number of equivalent wavevectors, its frequency, speed and lifetime, and their joint share: branch 3 at q = (1/5, 0, 0), ×2, 21 cm⁻¹, 3.6 km/s, 70 ps, 2.9%; branch 3 at q = (1/5, 1/11, −1/11), ×4, 31 cm⁻¹, 3.8 km/s, 29 ps, 2.3%; branch 3 at q = (1/5, 0, −1/11), ×2, 23 cm⁻¹, 3.7 km/s, 48 ps, 2.1%; branch 3 at q = (0, 0, 1/11), ×2, 22 cm⁻¹, 3.7 km/s, 45 ps, 2.0%; branch 3 at q = (0, 1/11, 0), ×2, 18 cm⁻¹, 3.5 km/s, 53 ps, 2.0%; branch 3 at q = (0, 1/11, 1/11), ×4, 30 cm⁻¹, 3.8 km/s, 25 ps, 2.0%; branch 1 at q = (0, 0, 1/11), ×2, 10 cm⁻¹, 2.0 km/s, 150 ps, 2.0%; branch 3 at q = (1/5, 1/11, 0), ×4, 29 cm⁻¹, 3.6 km/s, 25 ps, 1.8%. The modes nearest Γ also stand for the longer waves that the mesh misses, so their shares, and those of the lowest frequencies, depend on the mesh. The four-phonon rates are sampled at random, so the lifetime and share of a mode that is scattered mostly that way can be far off.", "It would be 40% higher without four-phonon scattering, the same with one isotope of each element, and 1% lower by relaxation times, which treat every collision as resisting the flow. Tunnelling between modes gives 7% of it, or 0.14 W/(m K), which is left out of the shares of the heat above. Our own correction for the longest sound waves, which phono3py's mesh samples poorly, gives 14% of the conductivity. In grains of 100 nm, whose walls scatter every phonon, it is 1.35 W/(m K), or 65% as much. That includes 0.14 W/(m K) of tunnelling, which was calculated again with the walls' scattering added to the modes' widths. Of the heat in those grains, tunnelling aside, half is carried below 36 cm⁻¹ and nine tenths below 86, and the lowest three branches carry 70%. With tunnelling, the conductivity within such a grain is 1.27 W/(m K) along a, 1.40 along b and 1.42 along c. Tunnelling isn't calculated again for the mean values without four-phonon scattering and with one isotope of each element, but is held at 0.14 W/(m K).", "By the fitted force constants, the lowest optical mode at Γ is 50 cm⁻¹, with 32% of its kinetic energy on Te, 27% on Cu, 18% on Se, 12% on Mn and 11% on Sn; and the lowest mode of the waves that double the cell, at q = (1/2, 1/2, 1/2), is 37 cm⁻¹, with 36% of its kinetic energy on Te, 34% on Cu and 20% on Se. Under 40 cm⁻¹ the fit can be off by tens of cm⁻¹, and can hide a weak instability. A mode can be low because its atoms are heavy, so these shares needn't show which atom is held most loosely.", "At 600 K its phonons are strongly damped. Heat then also shifts their frequencies, which is left out, and can change the value by a third or more.", "A separate calculation of its harmonic spectrum, by frozen waves, found no imaginary mode at its own wavevectors.", "The remaining notes are on the crystal's structure and ground state.", "The ground state's band edges weren't searched for again with spin–orbit coupling, so its gap with that may be too wide.", "Calculated moments can open a gap as narrow as this crystal's in one that is really a metal, as r²SCAN's do in TaSe₂, though a real gap may also be wider."]}, "run_times": {"this_property": ["Drawing of randomly displaced supercells: 1 s on 4 vCPUs (Intel Xeon).", "r²SCAN+rVV10 single point, 90 runs (spin-polarised): from 58 s (48 atoms, 3×3×3 k-mesh) to 4.9 min (80 atoms, 30 k-points) on 16 vCPUs, summing to 3.2 h.", "phono3py and FourPhonon, phonon Boltzmann transport with three-phonon scattering and randomly sampled four-phonon processes, after a fit of force constants to given forces (8 atoms, 1,210 three-phonon q-points): 5.1 min on 16 vCPUs (AMD EPYC).", "Together these used 53 vCPU-hours."]}}